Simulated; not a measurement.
{"formula": "NaTlTeCl6", "space_group": "P-31c", "property": "spin–orbit splittings at the band edges", "method": {"name": "r²SCAN with spin–orbit coupling", "program": "dft", "known_error": "In our tests on 11 semiconductors with no atom heavier than tellurium, r²SCAN's split-off energies were typically 5% under the measured ones (in Carrier and Wei, arXiv:cond-mat/0403409), while its gaps are usually too narrow, and its spin splittings have had only one test against measurement (Sakano et al., arXiv:1205.3005)."}, "notes": ["The bands, and so the gap, were made self-consistent with spin–orbit coupling, with no atom moved.", "The crystal has an inversion, which with time reversal keeps every level twofold, so no band's spins are split.", "The remaining notes are on the crystal's structure and ground state.", "Without spin–orbit coupling, the gap in r²SCAN+rVV10 of a halide of Tl or Pb is typically about 10% too narrow.", "With spin–orbit coupling a gap in r²SCAN+rVV10 is usually too narrow, so it needn't be nearer the real one than the gap without."], "values": {"r²SCAN_gap_without_the_coupling_eV": 2.64, "r²SCAN_gap_with_the_coupling_eV": 2.19, "valence_top_at": "Γ", "conduction_bottom_at": "Γ", "valence_spin_splitting_meV": 0, "valence_spin_splitting_coefficient_α_eV_Å": 0, "conduction_spin_splitting_meV": 0, "conduction_spin_splitting_coefficient_α_eV_Å": 0}, "structure": {"cell": {"a": 6.971, "c": 13.069}, "sites": [["Na", "2c", "1/3", "2/3", 0.25], ["Tl", "2b", 0, 0, 0], ["Te", "2d", "2/3", "1/3", 0.25], ["Cl", "12i", 0.0235, 0.381, 0.6362]], "relaxed_in": "r²SCAN+rVV10", "starting_structure": "a calculated one from the Alexandria database"}, "ground_state": {"method": "r²SCAN+rVV10", "program": "dft", "energy_above_hull_meV_per_atom": 37, "magnetic_order": "none"}, "notes_on_the_results": {"notes": ["Without the coupling, neither edge is a threefold level that lies clear of the other bands, so no split-off energy is given."]}, "run_times": {"this_property": ["r²SCAN single point, 2 runs (18 atoms): 18 s (32 k-points) and 27 s (75 k-points) on 4 vCPUs (Intel Xeon).", "r²SCAN single point with band energies (18 atoms, 32 k-points, bands at 24 k-points): 10 s on 16 vCPUs (Intel Xeon).", "r²SCAN single point with band energies, 2 runs (18 atoms, 32 k-points): 24 s (bands at 12 k-points) and 27 s (bands at 15 k-points) on 4 vCPUs (Intel Xeon).", "r²SCAN+SOC single point with band energies (18 atoms, 32 k-points, with a search for the band edges over many further k-points): 9 s on 16 vCPUs (AMD EPYC).", "Together these used 11 vCPU-minutes."]}}